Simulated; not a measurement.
{"title": "A matched pair for the selective deposition of Al₂O₃: AlMe₂(OiPr), with SiMe₂(NMe₂)₂ as the inhibitor, on Cu(111) and on Al₂O₃", "precursor": "AlMe₂(OiPr) [isopropoxodimethylaluminium]", "inhibitor": "SiMe₂(NMe₂)₂ [bis(dimethylamino)dimethylsilane]", "co-reactant": "H₂O [water]", "series": ["Selective deposition: AlMe₂(OiPr) [isopropoxodimethylaluminium], after each inhibitor, on two surfaces. The first is bare Cu(111), and the second is amorphous Al₂O₃ with 7.2 OH per nm²"], "method": "Plane-wave PAW DFT, on periodic slabs. Learned potentials quenched any glass and proposed the poses and paths, and r²SCAN+rVV10 refined the lowest, so it gives the structures, bond lengths and charges. The other functionals' energies are single points on those structures, with hybrids only where the slab has a gap. A lower pose or path may exist, and only a few sorts of first reaction were searched. On a layer those were up to three sorts at what is left of the surface, and one attack on the inhibitor.", "known_errors": "Such calculations failed our test of whether they predict a measured selectivity. A kinetic rule, which we fixed beforehand, turned their energies into a call of growth on one surface, on the other, or with no selectivity. It was right for 22 of 50 published cases (44%), where always saying “no selectivity” is right for 25. Of the 25 selective cases it got 6 and had 3 backwards, and it called 9 of the other 25 selective. Where all the functionals agreed it was right for 19 of 38. On 24 further cases it got 11, as does that same guess. This tests the slabs, the energies and that rule together, and says nothing of any one energy's accuracy. The simpler comparisons of rates that are given here weren't tested themselves, and neither they nor the methods' agreement should be read as a forecast of whether or where a film grows. Each surface is one small, ideal patch, which is taken to stay as it is. A rate is that of the most reactive site that was found, however scarce, so a face with few such sites can seem as reactive as one with many. Steps, grain boundaries, dirt, later reactions, the precursor's decomposition in the gas and the growth of nuclei are left out, so a ratio of first steps' rates isn't a film's selectivity. This method's transition states missed our check against measurements: r²SCAN+rVV10 put 18 of 19, mostly of small molecules on silicon and metals, lower against the gas than experiments do, and was off by 0.38 eV on average (76% of their mean size, or 3.7 decades in a rate at 250 °C), and rev-vdW-DF2 by 0.30 eV (59%). A second check judged r²SCAN+rVV10's mean errors by pass marks that we fixed beforehand. Its measurements are mostly of small molecules, and its desorptions mostly of weakly bound ones, near 200 K. The 55 free-energy barriers to desorption from metals were 22% off, mostly too high, which passes, but is no better than guessing one value for all (rev-vdW-DF2 was 30% off, mostly too low, and misses). Without Au and Ag r²SCAN+rVV10's error is 32%, which would miss. The 31 on bare oxides and graphite were 18% off, which passes (rev-vdW-DF2 was 29% off, and misses). The 20 prefactors of desorption were 1.5 decades off, mostly too high, which only just passes, but is no better than guessing one value for all. The 16 free-energy barriers to a first reaction on metals were 26% off, mostly too low, which misses (rev-vdW-DF2 was 26% off, mostly too low, and misses). The 14 free-energy barriers to a layer's decomposition on metals were 51% off, mostly too high, which misses, and is no better than guessing one value for all (rev-vdW-DF2 was 50% off, and misses). The worst was four times too high, in a perfect layer that left its fragments no free site, and 3 more layers gave no value. The 10 chances that a precursor reacts at a collision were 4.2 decades off, too high in 8, which misses, and is no better than guessing one value for all (rev-vdW-DF2 was 4.0 decades off, too high in 8, and misses). About half of those references are our estimates from the dose that saturates a face, whereas the calculation is for its best site. The 12 chances that H₂ or CH₄ reacts at a collision with a metal were 1.6 decades off, too high in 12, which passes (rev-vdW-DF2 was 1.0 decades off, too high in 10, and passes). The 43 full layers' densities were 27% off, which misses. On metals the outcome was right for 42 of 43 molecules that react on heating, and 18 of 27 that leave whole, which misses. Another 5 of its slowest cases hadn't ended. No rate was checked for a precursor of Mo, Ru or Hf, on a native oxide, or for any precursor on a layer. The Al₂O₃ slab isn't in its lowest form. The values here count from the slab as it was prepared, unless they say otherwise.", "definitions": "Energies are electronic ones, in eV, with no zero-point term. A binding energy, a top and a reaction energy count from the surface and the molecule apart, and are negative where they lie lower. A reaction's top is its highest saddle, or what stands in for one, and its products may lie higher still. Its barrier is that top above the whole molecule's bound state, as it's given. No barrier was searched between that state and the gas or a path's start, so the desorption barrier is taken as the binding's size. A reaction's values are those of the site where its path was followed, and its product may lie lower at another. A table of the fastest reaction's rates takes each method's own fastest at each temperature. But on a layer each reaction's way in from the gas was followed too, and gives the top where it's the harder step. A layer's loss counts from the intact layer, with any co-reactant apart. It's that of one of the better-held molecules, so a weaker one may go sooner, and the last ones later. A method that has no value for it is given r²SCAN+rVV10's in the fates. Those and the uptakes are a freshly dosed layer's, before any co-reactant. A star marks what is bound to the surface, and ·H a molecule or ligand that has taken up a hydrogen.", "rates": {"about": "Rates are by transition-state theory, from each named method's energies on r²SCAN+rVV10's structures, with a value for each temperature. The spread is the range of the methods' logarithms. rev-vdW-DF2 and optB88-vdW are close kin, so their agreement shows little. Gases are ideal, with their translation, rigid rotation, symmetry number and spin. Calculated vibrations are r²SCAN+rVV10's harmonic ones, of the whole molecule and of the surface's light atoms that it engages. A small imaginary one counts as real, and any under 50 cm⁻¹ is raised to that. Estimated vibrations come from a rule of ours, which turns a gas's rigid motions into soft vibrations and is fitted to calculated ones, so their prefactors are only typical ones. On 919 calculated states, most of them outside that fit, it misses the free energy's thermal part by 12% on average (about 13-fold in a rate at 280 °C), and by far more with bulky ligands, so it's shifted to match a like calculated state where there is one. For a bulky precursor that is bonded or reacting on an insulator's layer, that shift instead comes from fits of ours to how tightly its structure is held, made on about 4,000 calculated states. With each face left out in turn, they miss those states' thermal part by 5% on average (about threefold in a rate at 250 °C). They're less sure in the most crowded states, and at a top that is no saddle. Every site is taken to cover 0.2 nm², to match the calculated one, to ignore its neighbours and to trap each molecule that strikes it while it's empty. Desorption follows from that by detailed balance. “At once” marks a constant over kT/h, about 10¹³ s⁻¹, where this theory fails and no spread is given. A reaction's rate is how fast an unreacted site is converted for good, if that were its only reaction. A product can fall back until its by-product leaves, or until a further step uses it up, which is assumed to take a second. Only the time that a site spends unreacted is counted, so a rate can exceed that step's. A layer's group that leaves as a molecule counts as lost only once it's in the gas. An H atom that splits off an arriving molecule on a metal is assumed not to return. The rate includes the wait for a molecule, so it can't exceed the collisions, and methods that all reach that limit may still differ on the barrier. Tunnelling, other conformers and a weakly bound molecule's free gliding are left out, so the spread isn't the whole error. These are single steps on an ideal face, and not rates of growth.", "celsius": [150, 250, 350], "pressures_Pa": {"precursor": 10, "inhibitor": 100, "co-reactant": 100}}, "surfaces": {"Cu(111)": {"is": "bare Cu(111)", "work_function_eV": {"r²SCAN+rVV10": 4.93}}, "Al₂O₃": {"is": "amorphous Al₂O₃ with 7.2 OH per nm²", "note": "This is one patch of 1.1 nm² of one glass, whose sites differ from each other and from other patches'.", "slab's_band_edges_from_the_vacuum_eV": {"r²SCAN+rVV10": {"highest_filled": -6.72, "lowest_empty": -2.14}, "HSE06-D3(BJ)": {"highest_filled": -7.6, "lowest_empty": -1.92}}}}, "precursor_on_the_clean_surfaces": {"Cu(111)": {"cell": "0.88 nm², 64 atoms before the gas, 4×4 k-points and 540 eV", "whole_molecule": {"held_by": "1 bond between its O and the face's Cu and 3 bonds between its Al and the face's Cu", "shortest_distances_Å": {"its O to the face's Cu": 2.02, "its Al to the face's Cu": 2.65}, "its_most_stretched_bond": "Al–O, by 6%", "bader_charge_of_the_bound_molecule_e": 0.03, "binding_energy_eV": {"r²SCAN+rVV10": -1.56, "rev-vdW-DF2": -1.14, "optB88-vdW": -1.29, "spread": "0.42 eV (27%)"}, "vibrations": "calculated", "desorption": {"log10_prefactor_per_second_at_250_C": 18.3, "log10_rate_constant_per_second": {"r²SCAN+rVV10": [0.4, 3.8, 6.1], "rev-vdW-DF2": [5.3, 7.8, 9.5], "optB88-vdW": [3.6, 6.4, 8.3], "spread": [4.9, 4.0, 3.4]}}}, "fastest_reaction_by_r²SCAN+rVV10_at_250_C": {"equation": "AlMe₂(OiPr) → C₅H₁₂AlO* + H*, by C–H scission", "doubts": ["Some of these results are doubtful; see the notes after them."], "sort": "scission of one of its C–H bonds", "lengths_at_its_top_Å": {"C–H, parting": 1.71}, "bader_charge_of_the_gas's_atoms_at_its_end_e": 0.25, "barrier_eV": {"r²SCAN+rVV10": 0.81, "rev-vdW-DF2": 0.79, "optB88-vdW": 0.86, "spread": "0.07 eV (9%)"}, "top_eV": {"r²SCAN+rVV10": -0.74, "rev-vdW-DF2": -0.35, "optB88-vdW": -0.43, "spread": "0.39 eV (53%)"}, "reaction_energy_eV": {"r²SCAN+rVV10": -0.97, "rev-vdW-DF2": -0.57, "optB88-vdW": -0.64, "spread": "0.40 eV (41%)"}, "vibrations": "calculated", "log10_prefactor_per_second_at_250_C": 12.8, "notes_on_the_results": {"doubts": ["By r²SCAN+rVV10 at 250 °C its H could return within a second, so its rate holds only if that H is carried off."]}}, "log10_rate_of_the_fastest_reaction_per_site_per_second": {"r²SCAN+rVV10": [4.3, 4.3, 4.3], "rev-vdW-DF2": [3.9, 3.1, 2.4], "optB88-vdW": [4.0, 3.7, 3.0], "spread": [0.4, 1.2, 1.9]}, "other_reactions": [{"equation": "AlMe₂(OiPr) → AlMe(OiPr)* + Me*", "r²SCAN+rVV10": {"top_eV": -1.24, "reaction_energy_eV": -1.48}, "notes_on_the_results": {"doubts": ["At 250 °C its product mostly falls back."]}}, {"equation": "AlMe₂(OiPr) → AlMe₂* + OiPr*", "r²SCAN+rVV10": {"reaction_energy_eV": -0.96}, "notes_on_the_results": {"doubts": ["At 250 °C its product mostly falls back."]}}]}, "Al₂O₃": {"cell": "1.11 nm², 111 atoms before the gas, 1×1 k-points and 540 eV", "doubts": ["Some of these results are doubtful; see the notes after them."], "whole_molecule": {"held_by": "1 bond between its O and the face's Al and 1 bond between its Al and the face's O", "shortest_distances_Å": {"its O to the face's Al": 1.88, "its Al to the face's O": 1.89}, "its_most_stretched_bond": "Al–O, by 11%", "bader_charge_of_the_bound_molecule_e": 0.01, "binding_energy_eV": {"r²SCAN+rVV10": -2.67, "rev-vdW-DF2": -2.31, "optB88-vdW": -2.59, "HSE06-D3(BJ)": -2.67, "ωB97M-V": -2.74, "spread": "0.43 eV (16%)"}, "vibrations": "calculated", "desorption": {"log10_prefactor_per_second_at_250_C": 21.2, "log10_rate_constant_per_second": {"r²SCAN+rVV10": [-8.7, -3.0, 0.9], "rev-vdW-DF2": [-4.4, 0.5, 3.8], "optB88-vdW": [-7.8, -2.2, 1.5], "HSE06-D3(BJ)": [-8.7, -3.0, 0.9], "ωB97M-V": [-9.6, -3.7, 0.3], "spread": [5.2, 4.2, 3.5]}}}, "fastest_reaction_by_r²SCAN+rVV10_at_250_C": {"equation": "O–H* + AlMe₂(OiPr) → O–AlMe₂* + iPrOH", "doubts": ["Some of these results are doubtful; see the notes after them."], "sort": "exchange of its OiPr with the face's O–H", "lengths_at_its_top_Å": {"O–H, parting": 1.25, "H–O, forming": 1.18, "Al–O, forming": 1.83}, "barrier_eV": {"r²SCAN+rVV10": 0.25, "rev-vdW-DF2": 0.15, "optB88-vdW": 0.18, "HSE06-D3(BJ)": 0.25, "ωB97M-V": 0.41, "spread": "0.26 eV (104%)"}, "top_eV": {"r²SCAN+rVV10": -2.41, "rev-vdW-DF2": -2.15, "optB88-vdW": -2.41, "HSE06-D3(BJ)": -2.41, "ωB97M-V": -2.33, "spread": "0.26 eV (11%)"}, "reaction_energy_with_the_by_product_in_the_gas_eV": {"r²SCAN+rVV10": -1.79, "rev-vdW-DF2": -1.56, "optB88-vdW": -1.71, "HSE06-D3(BJ)": -1.85, "ωB97M-V": -1.8, "spread": "0.29 eV (16%)"}, "desorption_barrier_of_the_by_product_eV": {"r²SCAN+rVV10": 0.62, "rev-vdW-DF2": 0.61, "optB88-vdW": 0.71, "HSE06-D3(BJ)": 0.56, "ωB97M-V": 0.56, "spread": "0.15 eV (24%)"}, "vibrations": "calculated and estimated", "log10_prefactor_per_second_at_250_C": 13.7, "notes_on_the_results": {"doubts": ["A neighbouring proton served, and at the path's end its group hasn't got the reacting group's own in return.", "Its top has no imaginary vibration among the atoms that were moved, so it's very flat, or needs more of the face to move."]}}, "log10_rate_of_the_fastest_reaction_per_site_per_second": {"r²SCAN+rVV10": [4.4, 4.3, 4.3], "rev-vdW-DF2": [4.4, 4.3, 4.3], "optB88-vdW": [4.4, 4.3, 4.3], "HSE06-D3(BJ)": [4.4, 4.3, 4.3], "ωB97M-V": [4.4, 4.3, 4.3], "spread": [0.0, 0.0, 0.0]}, "other_reactions": [{"equation": "AlMe₂(OiPr) → AlC₅H₁₃O(H)*, with what it took from the face in brackets", "r²SCAN+rVV10": {"reaction_energy_eV": -2.57}, "notes_on_the_results": {"doubts": ["No barrier was found.", "At 250 °C its product mostly falls back."]}}, {"equation": "O–H* + AlMe₂(OiPr) → O–AlMe(OiPr)* + CH₄", "r²SCAN+rVV10": {"reaction_energy_with_the_by_product_in_the_gas_eV": -3.25}}], "notes_on_the_results": {"doubts": ["One of the face's protons moved to, or well towards, another atom under the bound molecule. The binding includes that, and no barrier to it was searched for."]}}}, "inhibitor_on_the_clean_surfaces": {"Cu(111)": {"cell": "0.88 nm², 64 atoms before the gas, 4×4 k-points and 510 eV", "whole_molecule": {"held_by": "no bond or hydrogen bond, going by distances", "shortest_distances_Å": {"its N to the face's Cu": 2.35}, "its_most_stretched_bond": "Si–N, by 3%", "bader_charge_of_the_bound_molecule_e": 0.01, "binding_energy_eV": {"r²SCAN+rVV10": -1.16, "rev-vdW-DF2": -0.77, "optB88-vdW": -0.94, "spread": "0.39 eV (34%)"}, "vibrations": "calculated", "desorption": {"log10_prefactor_per_second_at_250_C": 19.7, "log10_rate_constant_per_second": {"r²SCAN+rVV10": [6.9, 9.4, 11.0], "rev-vdW-DF2": [11.5, "at once", "at once"], "optB88-vdW": [9.5, 11.5, 12.8], "spread": [4.6, null, null]}}}, "fastest_reaction_by_r²SCAN+rVV10_at_250_C": {"equation": "SiMe₂(NMe₂)₂ → C₆H₁₇N₂Si* + H*, by C–H scission", "doubts": ["Some of these results are doubtful; see the notes after them."], "sort": "scission of one of its C–H bonds", "lengths_at_its_top_Å": {"C–H, parting": 1.96}, "bader_charge_of_the_gas's_atoms_at_its_end_e": -0.38, "barrier_eV": {"r²SCAN+rVV10": 1.09, "rev-vdW-DF2": 0.92, "optB88-vdW": 0.98, "spread": "0.17 eV (16%)"}, "top_eV": {"r²SCAN+rVV10": -0.06, "rev-vdW-DF2": 0.15, "optB88-vdW": 0.04, "spread": "0.21 eV"}, "reaction_energy_eV": {"r²SCAN+rVV10": -0.47, "rev-vdW-DF2": -0.07, "optB88-vdW": -0.18, "spread": "0.40 eV (85%)"}, "vibrations": "calculated", "log10_prefactor_per_second_at_250_C": 14.9, "notes_on_the_results": {"doubts": ["By r²SCAN+rVV10 at 250 °C its H could return within a second, so its rate holds only if that H is carried off.", "Its reaction energy is that of a lower form of the product, to which no way was calculated."]}}, "log10_rate_of_the_fastest_reaction_per_site_per_second": {"r²SCAN+rVV10": [1.8, 1.5, 1.3], "rev-vdW-DF2": [-0.7, -0.6, -0.5], "optB88-vdW": [0.6, 0.5, 0.4], "spread": [2.5, 2.1, 1.8]}, "other_reactions": [{"equation": "SiMe₂(NMe₂)₂ → SiMe₂(NMe₂)* + NMe₂*", "doubts": ["Some of these results are doubtful; see the notes after them."], "r²SCAN+rVV10": {"top_eV": 0.23, "reaction_energy_eV": -0.65}, "notes_on_the_results": {"doubts": ["At 250 °C its product mostly falls back.", "Another proposed path, which might be lower, came to nothing in DFT.", "On its path the molecule comes near its periodic image, so the values include that contact.", "Its reaction energy is that of a lower form of the product, to which no way was calculated."]}}]}, "Al₂O₃": {"cell": "1.11 nm², 111 atoms before the gas, 1×1 k-points and 540 eV", "whole_molecule": {"held_by": "1 bond between its N and the face's Al and 1 hydrogen bond between its N and the face's H", "shortest_distances_Å": {"its N to the face's Al": 2.14, "its N to the face's H": 1.72}, "its_most_stretched_bond": "Si–N, by 6%", "bader_charge_of_the_bound_molecule_e": 0.06, "binding_energy_eV": {"r²SCAN+rVV10": -1.41, "rev-vdW-DF2": -1.26, "optB88-vdW": -1.57, "HSE06-D3(BJ)": -1.4, "ωB97M-V": -1.52, "spread": "0.31 eV (22%)"}, "vibrations": "calculated", "desorption": {"log10_prefactor_per_second_at_250_C": 21.1, "log10_rate_constant_per_second": {"r²SCAN+rVV10": [6.0, 8.9, 10.8], "rev-vdW-DF2": [7.7, 10.3, 12.0], "optB88-vdW": [4.1, 7.4, 9.6], "HSE06-D3(BJ)": [6.1, 9.0, 10.9], "ωB97M-V": [4.6, 7.8, 9.9], "spread": [3.6, 2.9, 2.4]}}}, "fastest_reaction_by_r²SCAN+rVV10_at_250_C": {"equation": "O–H* + SiMe₂(NMe₂)₂ → O–SiMe₂(NMe₂)* + HNMe₂", "sort": "exchange of its NMe₂ with the face's O–H", "lengths_at_its_top_Å": {"O–H, parting": 1.28, "H–N, forming": 1.19, "Si–O, forming": 2.71}, "barrier_eV": {"r²SCAN+rVV10": 0.86, "rev-vdW-DF2": 0.81, "optB88-vdW": 0.89, "HSE06-D3(BJ)": 0.98, "ωB97M-V": 1.01, "spread": "0.20 eV (23%)"}, "top_eV": {"r²SCAN+rVV10": -0.55, "rev-vdW-DF2": -0.45, "optB88-vdW": -0.68, "HSE06-D3(BJ)": -0.42, "ωB97M-V": -0.51, "spread": "0.26 eV (47%)"}, "desorption_barrier_of_the_by_product_eV": {"r²SCAN+rVV10": 0.49, "rev-vdW-DF2": 0.39, "optB88-vdW": 0.53, "HSE06-D3(BJ)": 0.47, "ωB97M-V": 0.49, "spread": "0.14 eV (29%)"}, "vibrations": "calculated", "log10_prefactor_per_second_at_250_C": 11.7}, "log10_rate_of_the_fastest_reaction_per_site_per_second": {"r²SCAN+rVV10": [1.9, 0.7, -0.1], "rev-vdW-DF2": [0.8, -0.2, -0.8], "optB88-vdW": [2.3, 2.0, 1.0], "HSE06-D3(BJ)": [0.4, -0.4, -1.1], "ωB97M-V": [0.8, 0.4, -0.3], "spread": [1.9, 2.4, 2.1]}, "other_reactions": [{"equation": "SiMe₂(NMe₂)₂ → SiMe₂(NMe₂)* + NMe₂*, with one of the face's OH pulled off it and onto the Si in the product's settled form, so that the unit has no bond to the face", "doubts": ["Some of these results are doubtful; see the notes after them."], "r²SCAN+rVV10": {"top_eV": 0.27, "reaction_energy_eV": -1.44}, "notes_on_the_results": {"doubts": ["One of its bonds parts where no saddle was located, so its saddle is that of another stage.", "Its product is a neutral SiC₄H₁₃NO with no bond to the face, which could desorb. That wasn't calculated, so its rate isn't that of anything's staying, and leaves out any escape before that product falls back.", "Its reaction energy is that of a lower form of the product, to which no way was calculated."]}}]}}, "inhibitor_layers": {"Cu(111)": {"form": "a layer of SiC₆H₁₇N₂ from SiMe₂(NMe₂)₂, held by C–Cu bonds (SiMe₂(NMe₂)₂ → SiC₆H₁₇N₂* + ½ H₂)", "molecules_in_the_cell": 3, "molecules_per_nm2": 2.0, "height_Å": 6.1, "bonds_to_the_face": {"C–Cu": {"for_each_molecule": 1.7, "mean_Å": 2.16}, "N–Cu": {"for_each_molecule": 0.7, "mean_Å": 2.19}}, "share_of_the_face_hidden_from_above": 0.95, "widest_opening_from_above_Å": 1.1, "widest_opening_with_one_missing_Å": 5.5, "energy_of_adding_the_first_eV": {"r²SCAN+rVV10": -0.42, "rev-vdW-DF2": 0.03, "optB88-vdW": -0.05, "spread": "0.45 eV (107%)"}, "notes_on_the_results": {"doubts": ["By r²SCAN+rVV10 this form wouldn't be taken up in 100 s at 100 Pa and then stay for a second, between 100 and 300 °C, so the layer may not form.", "At 200 °C, with the inhibitor at 100 Pa and what it gives off at 0.1 Pa, this layer's free energy is about 1.4 eV a cell above that of the clean face, by r²SCAN+rVV10 and a lone molecule's thermal terms. So it would fill only with more of the inhibitor, or less of that gas."]}}, "Al₂O₃": {"form": "a layer of SiC₄H₁₂N from SiMe₂(NMe₂)₂, held by Si–O bonds, in place of some of the face's H (SiMe₂(NMe₂)₂ + H* → SiC₄H₁₂N* + C₂H₇N)", "molecules_in_the_cell": 2, "molecules_per_nm2": 1.8, "height_Å": 3.6, "bonds_to_the_face": {"Si–O": {"for_each_molecule": 1.0, "mean_Å": 1.65}}, "hydrogen_bonds": {"the face's O–H to its N": {"for_each_molecule": 1.0, "mean_Å": 2.12}}, "share_of_the_face_hidden_from_above": 0.73, "widest_opening_from_above_Å": 3.0, "widest_opening_with_one_missing_Å": 7.0, "face's_protons_left_in_the_cell": {"O–H": 6}, "energy_of_adding_the_first_eV": {"r²SCAN+rVV10": -1.49, "rev-vdW-DF2": -1.36, "optB88-vdW": -1.55, "HSE06-D3(BJ)": -1.55, "ωB97M-V": -1.46, "spread": "0.19 eV (13%)"}, "loss_by_heat": {"equation": "C₄H₁₂NOSi* + H* → C₄H₁₃NOSi", "doubts": ["Some of these results are doubtful; see the notes after them."], "top_eV": {"r²SCAN+rVV10": 0.45, "rev-vdW-DF2": 0.39, "optB88-vdW": 0.4, "HSE06-D3(BJ)": 0.48, "ωB97M-V": 0.55, "spread": "0.16 eV (36%)"}, "note": "In r²SCAN+rVV10 its top is crossed far faster than this, and the rate is set by the escape of what leaves.", "reaction_energy_with_the_by_product_adsorbed_eV": {"r²SCAN+rVV10": 0.38, "rev-vdW-DF2": 0.32, "optB88-vdW": 0.3, "HSE06-D3(BJ)": 0.41, "ωB97M-V": 0.39, "spread": "0.11 eV (29%)"}, "reaction_energy_with_the_by_product_in_the_gas_eV": {"r²SCAN+rVV10": 1.76, "rev-vdW-DF2": 1.56, "optB88-vdW": 1.81, "HSE06-D3(BJ)": 1.86, "ωB97M-V": 1.78, "spread": "0.30 eV (17%)"}, "vibrations": "calculated", "log10_rate_per_molecule_per_second": {"r²SCAN+rVV10": [-0.3, 3.5, 6.0], "rev-vdW-DF2": [2.1, 5.4, 7.7], "optB88-vdW": [-0.9, 3.0, 5.6], "HSE06-D3(BJ)": [-1.5, 2.5, 5.2], "ωB97M-V": [-0.5, 3.3, 5.9], "spread": [3.6, 2.9, 2.5]}, "notes_on_the_results": {"doubts": ["The layer is crowded, in that its weakest molecule gains 0.3 eV less than a lone one in r²SCAN+rVV10. Any one molecule's loss can relieve that, so a fast loss may only thin the layer."]}}, "loss_by_H₂O": {"equation": "C₄H₁₂NOSi* + H₂O → C₄H₁₃NOSi + OH*", "doubts": ["Some of these results are doubtful; see the notes after them."], "top_eV": {"r²SCAN+rVV10": 0.3, "rev-vdW-DF2": 0.44, "optB88-vdW": 0.41, "HSE06-D3(BJ)": 0.47, "ωB97M-V": 0.41, "spread": "0.17 eV (57%)"}, "reaction_energy_with_the_by_product_in_the_gas_eV": {"r²SCAN+rVV10": 0.99, "rev-vdW-DF2": 0.95, "optB88-vdW": 1.17, "HSE06-D3(BJ)": 1.11, "ωB97M-V": 1.06, "spread": "0.22 eV (22%)"}, "vibrations": "calculated", "log10_rate_per_molecule_per_second": {"r²SCAN+rVV10": [-3.0, -1.5, -1.0], "rev-vdW-DF2": [-4.1, -2.9, -2.1], "optB88-vdW": [-5.1, -2.8, -1.9], "HSE06-D3(BJ)": [-4.5, -3.1, -2.3], "ωB97M-V": [-3.9, -2.5, -1.8], "spread": [2.1, 1.6, 1.3]}, "notes_on_the_results": {"doubts": ["The layer is crowded, in that its weakest molecule gains 0.3 eV less than a lone one in r²SCAN+rVV10. Any one molecule's loss can relieve that, so a fast loss may only thin the layer."]}}}}, "precursor_on_a_full_layer": {"Cu(111)": "It wasn't calculated, since this layer isn't shown to stay at any of these temperatures, by any of the methods.", "Al₂O₃": {"note": "These take the layer as given, though r²SCAN+rVV10 doesn't show it to stay at 250 or 350 °C.", "cell": "1.11 nm², with 145 atoms in the slab and its layer, 1×1 k-points and a cutoff of 540 eV", "not_searched": ["The clean face's reaction AlMe₂(OiPr) → AlC₅H₁₃O(H)*, with what it took from the face in brackets wasn't searched here."], "whole_molecule": {"held_by": "bonding of its Al to the face's O and hydrogen bonding of its O to the face's H", "shortest_distances_Å": {"its O to the face's H": 2.2, "its Al to the face's O": 1.85}, "height_of_its_Al_above_the_undisturbed_layer's_highest_heavy_atom_Å": -1.2, "bader_charge_of_the_bound_molecule_e": 0.03, "binding_energy_eV": {"r²SCAN+rVV10": -1.96, "rev-vdW-DF2": -1.68, "optB88-vdW": -1.98, "HSE06-D3(BJ)": -1.92, "ωB97M-V": -1.97, "spread": "0.30 eV (15%)"}, "vibrations": "estimated", "desorption": {"log10_prefactor_per_second_at_250_C": 21.0, "log10_rate_constant_per_second": {"r²SCAN+rVV10": [-1.1, 3.1, 6.0], "rev-vdW-DF2": [2.2, 5.8, 8.2], "optB88-vdW": [-1.4, 2.9, 5.8], "HSE06-D3(BJ)": [-0.7, 3.5, 6.3], "ωB97M-V": [-1.3, 3.0, 5.9], "spread": [3.6, 2.9, 2.4]}}}, "fastest_reaction_by_r²SCAN+rVV10_at_250_C": {"equation": "O–H* + AlMe₂(OiPr) → O–AlMe(OiPr)* + CH₄", "sort": "exchange of its Me with the face's O–H", "lengths_at_its_top_Å": {"O–H, parting": 1.09, "Al–C, parting": 2.24, "H–C, forming": 1.57, "Al–O, forming": 1.86}, "barrier_eV": {"r²SCAN+rVV10": 0.97, "rev-vdW-DF2": 0.97, "optB88-vdW": 0.99, "HSE06-D3(BJ)": 1.03, "ωB97M-V": 1.02, "spread": "0.06 eV (6%)"}, "top_eV": {"r²SCAN+rVV10": -0.99, "rev-vdW-DF2": -0.71, "optB88-vdW": -0.98, "HSE06-D3(BJ)": -0.89, "ωB97M-V": -0.95, "spread": "0.28 eV (28%)"}, "reaction_energy_with_the_by_product_in_the_gas_eV": {"r²SCAN+rVV10": -2.6, "rev-vdW-DF2": -2.35, "optB88-vdW": -2.6, "HSE06-D3(BJ)": -2.51, "ωB97M-V": -2.64, "spread": "0.29 eV (11%)"}, "desorption_barrier_of_the_by_product_eV": {"r²SCAN+rVV10": 0.31, "rev-vdW-DF2": 0.23, "optB88-vdW": 0.37, "HSE06-D3(BJ)": 0.28, "ωB97M-V": 0.36, "spread": "0.14 eV (45%)"}, "vibrations": "calculated and estimated", "log10_prefactor_per_second_at_250_C": 12.6}, "log10_rate_of_the_fastest_reaction_per_site_per_second": {"r²SCAN+rVV10": [2.2, 3.9, 3.7], "rev-vdW-DF2": [2.1, 2.6, 1.6], "optB88-vdW": [1.9, 3.8, 3.7], "HSE06-D3(BJ)": [1.4, 3.4, 3.0], "ωB97M-V": [1.6, 3.6, 3.5], "spread": [0.8, 1.3, 2.1]}, "other_reactions": [{"equation": "O–H* + AlMe₂(OiPr) → O–AlMe₂* + iPrOH", "doubts": ["Some of these results are doubtful; see the notes after them."], "r²SCAN+rVV10": {"top_eV": -0.54, "reaction_energy_with_the_by_product_in_the_gas_eV": -0.83}, "notes_on_the_results": {"doubts": ["Its product is a lower form that another search met, perhaps at another place, and no path to that form was searched."]}}, {"equation": "O–[C₄H₁₂NSi]* + AlMe₂(OiPr) → O–AlMe(OiPr)* + [C₄H₁₂NSi]Me, where the inhibitor's group is in square brackets", "r²SCAN+rVV10": {"reaction_energy_with_the_by_product_in_the_gas_eV": 0.14}}]}}, "precursor_on_a_layer_with_one_molecule_missing": {"Cu(111)": "It wasn't calculated, since this layer isn't shown to stay at any of these temperatures, by any of the methods.", "Al₂O₃": {"note": "These take the layer as given, though r²SCAN+rVV10 doesn't show it to stay at 250 or 350 °C.", "cell": "1.11 nm², with 128 atoms in the slab and its layer, 1×1 k-points and a cutoff of 540 eV", "not_searched": ["The clean face's reaction AlMe₂(OiPr) → AlC₅H₁₃O(H)*, with what it took from the face in brackets wasn't searched here."], "whole_molecule": {"held_by": "bonding of its O to the face's Al and bonding of its Al to the face's O", "shortest_distances_Å": {"its Al to the face's O": 1.89, "its O to the face's Al": 1.88}, "height_of_its_Al_above_the_undisturbed_layer's_highest_heavy_atom_Å": -1.7, "bader_charge_of_the_bound_molecule_e": 0.01, "binding_energy_eV": {"r²SCAN+rVV10": -2.52, "rev-vdW-DF2": -2.2, "optB88-vdW": -2.53, "HSE06-D3(BJ)": -2.54, "ωB97M-V": -2.57, "spread": "0.37 eV (15%)"}, "vibrations": "estimated", "desorption": {"log10_prefactor_per_second_at_250_C": 20.4, "log10_rate_constant_per_second": {"r²SCAN+rVV10": [-8.2, -2.7, 1.0], "rev-vdW-DF2": [-4.5, 0.3, 3.5], "optB88-vdW": [-8.4, -2.9, 0.9], "HSE06-D3(BJ)": [-8.5, -3.0, 0.8], "ωB97M-V": [-8.8, -3.2, 0.5], "spread": [4.3, 3.5, 3.0]}}}, "fastest_reaction_by_r²SCAN+rVV10_at_250_C": {"equation": "O–H* + AlMe₂(OiPr) → O–AlMe(OiPr)* + CH₄", "sort": "exchange of its Me with the face's O–H", "lengths_at_its_top_Å": {"O–H, parting": 1.23, "Al–C, parting": 2.11, "H–C, forming": 1.4, "Al–O, forming": 1.76}, "barrier_eV": {"r²SCAN+rVV10": 0.59, "rev-vdW-DF2": 0.57, "optB88-vdW": 0.62, "HSE06-D3(BJ)": 0.63, "ωB97M-V": 0.74, "spread": "0.17 eV (29%)"}, "reaction_energy_with_the_by_product_in_the_gas_eV": {"r²SCAN+rVV10": -3.31, "rev-vdW-DF2": -3.05, "optB88-vdW": -3.31, "HSE06-D3(BJ)": -3.32, "ωB97M-V": -3.36, "spread": "0.31 eV (9%)"}, "desorption_barrier_of_the_by_product_eV": {"r²SCAN+rVV10": 0.19, "rev-vdW-DF2": 0.18, "optB88-vdW": 0.25, "HSE06-D3(BJ)": 0.21, "ωB97M-V": 0.2, "spread": "0.07 eV (37%)"}, "vibrations": "estimated", "log10_prefactor_per_second_at_250_C": 12.3}, "log10_rate_of_the_fastest_reaction_per_site_per_second": {"r²SCAN+rVV10": [4.4, 4.3, 4.3], "rev-vdW-DF2": [4.4, 4.3, 4.3], "optB88-vdW": [4.4, 4.3, 4.3], "HSE06-D3(BJ)": [4.4, 4.3, 4.3], "ωB97M-V": [4.2, 4.3, 4.3], "spread": [0.2, 0.0, 0.0]}, "other_reactions": [{"equation": "O–H* + AlMe₂(OiPr) → O–AlMe₂* + iPrOH", "r²SCAN+rVV10": {"reaction_energy_with_the_by_product_in_the_gas_eV": -1.09}}]}}, "comparison": {"about": "These are calculated steps on ideal slabs, and no forecast of whether or where a film grows, even where the methods agree. A rule that we built on such steps called 22 of 50 published cases of selective deposition rightly (44%), where always saying “no selectivity” gets 25. What follows comes from the same states as the rates above. The precursor's uptake is how often an empty site gains it for at least a second. Where the bound molecule stays that long, every collision is assumed to count, less any that a calculated saddle before that state turns back. Otherwise it's the collisions times the chance of its likeliest reaction that leaves its central atom there. It has a range where a product can fall back or carry that atom off, or where the whole molecule, if it ignored its neighbours, would fill most sites but leaves within a second, as the further step that uses that state up takes a second or no time. Where r²SCAN+rVV10 has a by-product leave within that second, its calculated exit is the further step, and gives no range. By our own criterion the inhibitor stays where a lone molecule takes the layer's form within 100 s at 100 Pa, and then can't return to the gas within a second. A form that loses an H to a metal, or an acidic one to a bare metallic nitride's N or a metal's adsorbed O (whose hop to the metal is assumed), stays instead unless it's over 0.2 eV uphill in free energy, with that H adsorbed or gone as H₂ at 0.1 Pa, and always where we lack the H's energy. The layer is then taken to be complete, unless heat removes one of its molecules, or takes one over the top of a scission on a metal (other than a β hydrogen's), within a second, which may only thin it, and the precursor then has no rate. Nor has it where a form that wouldn't last crosses such a top, or loses one of two fragments other than H, sooner than it returns to the gas. Otherwise, where no form stays the surface is taken to be clean, though a few molecules may still break there, and where only another form does, whose layer wasn't calculated, the precursor has no rate. A layer is full by our own cut-off on what a further molecule gains, and a missing molecule's site is as it was before the inhibitor came. Further bonds, cross-links and reactions of a molecule's leftover ligands are left out, and only a few sorts of loss were searched. A form that has given off a by-product is assumed not to return, though on a hydroxylated oxide it might, by taking a neighbouring OH's proton.", "the_inhibitor's_fate": {"Cu(111)": {"r²SCAN+rVV10": ["has no known fate (its layer's energies and a lone molecule's disagree)", "doesn't stay", "doesn't stay"], "rev-vdW-DF2": ["doesn't stay", "doesn't stay", "doesn't stay"], "optB88-vdW": ["doesn't stay", "doesn't stay", "doesn't stay"]}, "Al₂O₃": {"r²SCAN+rVV10": ["stays", "thins or decomposes", "thins or decomposes"], "rev-vdW-DF2": ["thins or decomposes", "thins or decomposes", "thins or decomposes"], "optB88-vdW": ["stays", "thins or decomposes", "thins or decomposes"], "HSE06-D3(BJ)": ["stays", "thins or decomposes", "thins or decomposes"], "ωB97M-V": ["stays", "thins or decomposes", "thins or decomposes"]}}, "log10_of_the_precursor's_uptake_on_Cu(111)_over_that_on_Al₂O₃": {"without the inhibitor": {"r²SCAN+rVV10": [0.0, 0.0, 0.0], "rev-vdW-DF2": [-0.4, "-1.3 to -0.1", "-1.9 to -0.4"], "optB88-vdW": [-0.1, -0.6, "-1.3 to -0.2"], "spread": [0.4, 1.3, 1.9]}}, "at_250_C": {"the inhibitor": "By r²SCAN+rVV10, on Cu(111) the inhibitor doesn't stay, and on Al₂O₃ it thins or decomposes. On Al₂O₃ heat removes a better-held molecule of the layer in about 10^-3 s (C₄H₁₂NOSi* + H* → C₄H₁₃NOSi, +1.8 eV). What that leaves can differ from the calculated gap. On Al₂O₃ H₂O removes a better-held molecule of the layer in about 10^2 s (C₄H₁₂NOSi* + H₂O → C₄H₁₃NOSi + OH*, +1.0 eV), which may only thin it, as it's crowded. What that leaves can differ from the calculated gap.", "without the inhibitor": "By r²SCAN+rVV10, on Cu(111) the precursor is taken up by reacting (AlMe₂(OiPr) → C₅H₁₂AlO* + H*, by C–H scission), at about 10^4 s⁻¹. On Cu(111) that holds only if the H that it loses doesn't return. On Al₂O₃ the precursor binds by 2.7 eV and stays, and is assumed to be taken up at every collision, which is an upper limit, as any barrier on its way in is left out. Its calculated uptake is within tenfold on the two by r²SCAN+rVV10 and optB88-vdW, but left undecided between the two by rev-vdW-DF2. It's over 1 s⁻¹ on both by all 3 methods."}}, "run_times": {"about": "Measured hours of all the calculations that this pair draws on, most of which other records share. A card is a GPU.", "programs": ["dft", "dft", "PET-MAD-S 1.6.0", "simple-dftd3 1.7"], "r²SCAN+rVV10": {"core_hours": 1037.84}, "rev-vdW-DF2": {"core_hours": 96.95}, "optB88-vdW": {"core_hours": 101.19}, "HSE06-D3(BJ)": {"core_hours": 44.96, "card_hours": 0.16}, "ωB97M-V": {"core_hours": 159.73, "card_hours": 0.26}, "searches, and other runs": {"core_hours": 710.05, "card_hours": 0.28}}}